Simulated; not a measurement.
{"formula": "SrZnTeO5", "space_group": "C2/c", "property": "lattice thermal conductivity", "of": {"temperature_K": 300}, "method": {"name": "harmonic phonons by finite displacements in r²SCAN", "program": "Our DFT code for the forces and phonopy 4.13 for the interpolation, with our own scripts for the force constants and sums", "known_error": "In our tests of r²SCAN, 11 of 136 crystals with a measured structure had an imaginary mode, and in 7 crystals whose lowest mode was at 20i to 73i cm⁻¹, VASP's lay within 9 cm⁻¹ of it."}, "notes": ["Wavevectors q are in the reciprocal axes of the conventional cell. After ≡ comes the shortest equivalent one.", "The values leave out spin–orbit coupling.", "The remaining notes are on the crystal's structure and ground state.", "The gap of an oxide of Zn, Cd, In or tetravalent Sn in r²SCAN is often half the real one."], "structure": {"cell": {"a": 6.773, "b": 9.397, "c": 7.418, "beta": 113.18}, "sites": [["Sr", "4e", 0, 0.334, 0.25], ["Zn", "4e", 0, 0.6911, 0.25], ["Te", "4a", 0, 0, 0], ["O", "4e", 0, 0.0655, 0.25], ["O", "8f", 0.094, 0.1902, 0.586], ["O", "8f", 0.206, 0.4464, 0.9222]], "relaxed_in": "r²SCAN", "starting_structure": "a calculated one from the Alexandria database"}, "values": {"conductivity_W_per_m_K": null}, "ground_state": {"method": "r²SCAN", "program": "our DFT code", "energy_above_hull_meV_per_atom": 5, "magnetic_order": "none"}, "notes_on_the_results": {"notes": ["No conductivity was calculated, since the Boltzmann equation needs every phonon to be real.", "There are imaginary modes at 1 of the 6 wavevectors that were calculated. The lowest calculated mode is 22i cm⁻¹ at the zone-boundary point q = (1, 0, 0) ≡ (0, 1, 0). It has 60% of its kinetic energy on Sr, 27% on O and 14% on Zn. So the crystal would probably distort at 0 K, unless zero-point motion prevents it. Heat can make such a structure stable, which harmonic phonons can't show."]}, "run_times": {"this_property": ["Our DFT code, r²SCAN single point (16 atoms, 128 k-points): 24 s on 4 vCPUs (AMD EPYC).", "Our DFT code, r²SCAN single point, 121 runs: from 11 s (16 atoms, 128 k-points) to 28 s (32 atoms, 64 k-points) on 16 vCPUs (AMD EPYC), summing to 42 min.", "Our DFT code, r²SCAN DFPT permittivity and Born charges with their ground state (16 atoms, 84 k-points, further k-points of its own for the field's response): 25 s on 16 vCPUs (AMD EPYC).", "phonopy, phonon spectrum and thermal properties from given force constants (16 atoms): 6 s on 4 vCPUs (AMD EPYC).", "phonopy, phonon density of states from given force constants (16 atoms): 4 s on 4 vCPUs (AMD EPYC).", "Together these used 11 vCPU-hours."]}}